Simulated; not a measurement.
{"formula": "AgN2HO6", "space_group": "C2/c", "property": "relaxed structure and formation energy", "method": {"name": "r²SCAN+rVV10", "program": "dft", "known_error": "On layered crystals in our tests, it missed measured formation enthalpies by 0.08 eV per atom and volumes by 1.9% on average. Its competing phases and elements may have used any of our builds. Put on one zero, their energies agreed within 0.13 meV per atom in nine of ten, but about one magnetic run in fifty ended in another state."}, "notes": ["The hull is built from a list of measured and predicted phases of these elements, in the same method. Most of those were relaxed by a learned potential and then loosely by DFT, which in a few left the potential's cell as it was.", "In our tests the cohesive energies of 22 transition metals missed by 0.4 eV per atom on average, and a compound carries its elements' errors in proportion.", "A label such as O1 counts that element's sites, in the structure's order.", "The formation energy is relative to fcc Ag, N₂ molecules, H₂ molecules and O₂ molecules.", "Our list of phases has no other structure of this formula, so none was compared.", "r²SCAN+rVV10 puts Cu's and Ag's filled d levels too high, so such a compound's gap is typically 0.8 to 1.5 eV too narrow, and can close."], "caution": "Some of these results are doubtful; see the notes after them.", "structure": {"cell": {"a": 11.982, "b": 7.323, "c": 7.362, "beta": 136.56}, "sites": [["Ag", "4e", 0, 0.1688, 0.25], ["N", "8f", 0.2187, 0.44, 0.0597], ["H", "4e", 0, 0.6787, 0.25], ["O", "8f", 0.1197, 0.3102, 0.9869], ["O", "8f", 0.142, 0.0652, 0.7145], ["O", "8f", 0.1733, 0.4384, 0.4015]], "relaxed_in": "r²SCAN+rVV10", "before_relaxation": {"source": "a calculated one from the Alexandria database", "space_group": "C2/c", "cell": {"a": 10.864, "b": 8.538, "c": 7.437, "beta": 132.64}, "sites": [["Ag", "4e", 0, 0.2021, 0.25], ["N", "8f", 0.2342, 0.4522, 0.0872], ["H", "4e", 0, 0.618, 0.25], ["O", "8f", 0.1027, 0.3608, 0.9705], ["O", "8f", 0.1323, 0.0917, 0.7154], ["O", "8f", 0.219, 0.4173, 0.4919]]}}, "values": {"formation_energy_eV_per_atom": -0.392, "energy_above_hull_meV_per_atom": 33, "cohesive_energy_eV_per_atom": 3.61, "band_gap_eV": 3.04, "gap_is_direct": false, "least_direct_gap_eV": 3.15, "density_g_per_cm3": 3.48, "volume_Å3_per_atom": 11.1, "magnetic_order": "none", "dimensions_of_bonding": 3, "is_polar": false, "nearest_neighbours_Å": {"H–O": 1.21, "N–O": 1.23, "Ag–O": 2.47}, "neighbours": {"Ag": "8 O at 2.47 to 2.82 Å [2 more O at 3.30 Å]", "N": "3 O (1 at 1.23, 1 at 1.24 and 1 at 1.29 Å)", "H": "2 O at 1.21 Å (172° apart)", "O1": "1 H at 1.21 Å and 1 N at 1.29 Å", "O2": "1 N at 1.23 Å and 2 Ag at 2.56 and 2.59 Å", "O3": "1 N at 1.24 Å and 2 Ag at 2.47 and 2.82 Å"}, "shortest_distances_of_other_pairs_Å": {"Ag–N": 3.05}, "lowest_mixture_of_other_formulas": [{"formula": "AgNO3", "space_group": "Pbca", "share_of_atoms": 0.333, "formation_energy_eV_per_atom": -0.34, "structure_is_from": "the Materials Project"}, {"formula": "Ag(NO3)2", "space_group": "P2_1/c", "share_of_atoms": 0.3, "formation_energy_eV_per_atom": -0.3, "structure_is_by_analogy": true}, {"formula": "(H3O)NO3", "space_group": "Pna2_1", "share_of_atoms": 0.267, "formation_energy_eV_per_atom": -0.743, "structure_is_from": "the Materials Project"}, {"formula": "N2O4", "space_group": "Im-3", "share_of_atoms": 0.1, "formation_energy_eV_per_atom": -0.233, "structure_is_from": "the Materials Project"}], "energy_above_that_mixture_meV_per_atom": 33}, "notes_on_the_results": {"notes": ["DFT reaches this structure both by itself and after a learned potential has taken the relaxation's first steps. No distortion of lower symmetry was looked for, except any that an order of spins or orbitals brings, so the crystal may be unstable against one.", "The crystal's relaxation moved far from the starting structure.", "Through its 8 O, Ag shares edges with 4 Ag and 2 N, and corners with 4 N. Through its 3 O, N shares an edge with 1 Ag, and corners with 2 Ag.", "The crystal's strongest bonds, judged by their lengths, formed chains before its relaxation, and now form a three-dimensional network. A bond that joins them, Ag–O, has shortened from 2.86 to 2.59 Å.", "No moments survive from a start with parallel spins.", "The band gap is indirect, from a point near k = (0.14, 0.03, −0.28) to a point near k = (0, 0.57, 0). The least direct gap lies at a point near k = (0.38, 0.36, −0.47). Here k is in the reciprocal axes of the conventional cell."]}, "run_times": {"relaxation_and_ground_state": ["The learned potential PET-MAD, first guess at the structure, which DFT may not use (20 atoms): 15 s on 4 vCPUs (AMD EPYC).", "r²SCAN+rVV10 single point, 2 runs (20 atoms, 45 k-points, spin-polarised): 4 to 8 s each on 16 vCPUs.", "r²SCAN+rVV10 relaxation, 4 runs (20 atoms): from 5 s (36 k-points, 5 steps) to 19 s (45 k-points, 14 steps) on 16 vCPUs, summing to 52 s.", "r²SCAN+rVV10 single point with band energies, 3 runs (20 atoms, 45 k-points): from 6 s (bands at 47 k-points) to 9 s (bands at 30 k-points) on 16 vCPUs (Intel Xeon), summing to 23 s.", "Together these used 24 vCPU-minutes."]}}